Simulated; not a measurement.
{"formula": "Ba3Sc2O5Te", "space_group": "P4/mmm", "property": "relaxed structure and formation energy", "method": {"name": "r²SCAN", "program": "dft", "known_error": "On oxides and halides in our tests, it missed measured formation enthalpies by 0.07 eV per atom and volumes by 1% on average. Its competing phases and elements may have used one too. Put on one zero, their energies agreed within 0.13 meV per atom in nine of ten, but about one magnetic run in fifty ended in another state."}, "notes": ["A learned potential took the relaxation's first steps, and DFT finished it. No distortion of lower symmetry was looked for, except any that an order of spins or orbitals brings, so the crystal may be unstable against one.", "The values with spin–orbit coupling rest on a further run, with no atom moved. All the others leave it out.", "The hull is built from a list of measured and predicted phases of these elements, in the same method. Most of those were relaxed by a learned potential and then loosely by DFT, which in a few left the potential's cell as it was.", "In our tests the cohesive energies of 22 transition metals missed by 0.4 eV per atom on average, and a compound carries its elements' errors in proportion.", "A label such as Ba1 counts that element's sites, in the structure's order.", "Our list of phases has no other structure of this formula, so none was compared.", "The gap in r²SCAN is typically 20 to 30% too narrow, by our tests.", "With spin–orbit coupling a gap in r²SCAN is usually too narrow, so it needn't be nearer the real one than the gap without."], "values": {"formation_energy_eV_per_atom": -3.212, "energy_above_hull_meV_per_atom": 0, "cohesive_energy_eV_per_atom": 6.0, "band_gap_eV": 2.27, "gap_is_direct": true, "least_direct_gap_eV": 2.27, "density_g_per_cm3": 5.62, "volume_Å3_per_atom": 19.07, "magnetic_order": "none", "formation_energy_with_spin_orbit_eV_per_atom": -3.21, "band_gap_with_spin_orbit_eV": 2.01, "least_direct_gap_with_spin_orbit_eV": 2.01, "dimensions_of_bonding": 3, "is_polar": false, "nearest_neighbours_Å": {"Sc–O": 1.97, "Ba–O": 2.71, "Ba–Te": 3.58}, "neighbours": {"Ba1": "12 O (4 at 2.98 and 8 at 3.07 Å) [BaO₁₂ cuboctahedron]", "Ba2": "4 O at 2.71 Å, 4 Sc at 3.57 Å and 4 Te at 3.58 Å [BaO₄Te₄ square antiprism]", "Sc": "5 O (1 at 1.97 and 4 at 2.12 Å), 8 Ba at 3.57 Å, 1 Sc at 3.93 Å and 1 Te at 3.95 Å", "O1": "2 Sc at 1.97 Å (180° apart) and 4 Ba at 2.98 Å", "O2": "2 Sc at 2.12 Å (166° apart) and 4 Ba (2 at 2.71 and 2 at 3.07 Å)", "Te": "8 Ba at 3.58 Å and 2 Sc at 3.95 Å"}, "shortest_distances_of_other_pairs_Å": {"Ba–Ba": 3.93}, "lowest_mixture_of_other_formulas": [{"formula": "Ba3Sc4O9", "space_group": "R-3", "share_of_atoms": 0.727, "formation_energy_eV_per_atom": -3.522, "structure_is_by_analogy": true}, {"formula": "Ba2OTe", "space_group": "P4/nmm", "share_of_atoms": 0.182, "formation_energy_eV_per_atom": -2.486, "structure_is_from": "the Materials Project"}, {"formula": "BaTe", "space_group": "Fm-3m", "share_of_atoms": 0.091, "formation_energy_eV_per_atom": -2.121, "structure_is_from": "the Materials Project"}], "energy_above_that_mixture_meV_per_atom": -6}, "structure": {"cell": {"a": 4.211, "c": 11.828}, "sites": [["Ba", "1a", 0, 0, 0], ["Ba", "2g", 0, 0, 0.3321], ["Sc", "2h", 0.5, 0.5, 0.1663], ["O", "1c", 0.5, 0.5, 0], ["O", "4i", 0, 0.5, 0.1886], ["Te", "1d", 0.5, 0.5, 0.5]], "relaxed_in": "r²SCAN", "before_relaxation": {"source": "a calculated one, made by putting other elements into a structure from the Materials Project or the Crystallography Open Database and relaxing it with the learned potential PET-OMat", "space_group": "P4/mmm", "cell": {"a": 4.252, "c": 11.928}, "sites": [["Ba", "1a", 0, 0, 0], ["Ba", "2g", 0, 0, 0.3335], ["Sc", "2h", 0.5, 0.5, 0.1662], ["O", "1c", 0.5, 0.5, 0], ["O", "4i", 0, 0.5, 0.189], ["Te", "1d", 0.5, 0.5, 0.5]]}}, "notes_on_the_results": {"notes": ["Through its 12 O, Ba1 shares faces with 6 Ba and 8 Sc, and corners with 12 Ba. Through its 4 O and 4 Te, Ba2 shares faces with 6 Ba and 4 Sc, edges with 4 Ba, and corners with 12 Ba and 4 Sc. Through its 5 O and 1 Te, Sc shares faces with 8 Ba, and corners with 4 Ba and 6 Sc (Sc–O/Te–Sc 166 to 180°).", "The formation energy is relative to bcc Ba, hcp Sc (ferromagnetic in r²SCAN, unlike the real metal; the moments lower that metal by about 40 meV per Sc atom), O₂ molecules and trigonal Te.", "No moments survive from a start with parallel spins.", "The band gap is direct, at Γ. The conduction bands are as low at M, to within 0.01 eV."]}, "run_times": {"relaxation_and_ground_state": ["r²SCAN single point, 3 runs (11 atoms): from 6 s (32 k-points) to 16 s (196 k-points) on 4 vCPUs (AMD EPYC), summing to 35 s.", "r²SCAN relaxation (11 atoms, 50 k-points, 6 steps): 18 s on 4 vCPUs (AMD EPYC).", "r²SCAN single point with band energies, 4 runs (11 atoms, 50 k-points): from 9 s (bands at 5 k-points) to 16 s (bands at 40 k-points) on 4 vCPUs (AMD EPYC), summing to 46 s.", "r²SCAN+SOC single point with band energies (11 atoms, 32 k-points, bands at 10 k-points): 17 s on 4 vCPUs (AMD EPYC).", "r²SCAN+SOC single point with band energies (11 atoms, 32 k-points, with a search for the band edges over many further k-points): 8 s on 16 vCPUs (AMD EPYC).", "Together these used 9.9 vCPU-minutes."]}}